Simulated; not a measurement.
{"formula": "ZrCuGa5", "space_group": "P4/mmm", "property": "electric field gradients and quadrupole couplings", "method": {"name": "r²SCAN", "program": "dft", "known_error": "In our tests on 74 crystals, 83 quadrupole couplings of various elements lay typically 10% from the measured ones, and within 25% four times in five, though small ones can be far off."}, "notes": ["The gradients are for atoms at rest. Vzz is the tensor's principal value of largest size. A coupling is the size of eQVzz/h, for the isotope's tabulated quadrupole moment Q (Stone, IAEA, INDC(NDS)-0833, 2021). A site's number counts its element's sites in the structure's order."], "caution": "Some of these results are doubtful; see the notes after them.", "values": {"sites": {"Zr": {"Vzz_1e21_V_per_m2": -3.1, "asymmetry": 0.0, "isotope": "91Zr", "quadrupole_coupling_size_MHz": 13.2, "highest_NQR_line_MHz": 3.96}, "Cu": {"Vzz_1e21_V_per_m2": 1.42, "asymmetry": 0.0, "Vzz_axis": "along c", "isotope": "63Cu", "quadrupole_coupling_size_MHz": 7.58, "highest_NQR_line_MHz": 3.79}, "Ga1": {"Vzz_1e21_V_per_m2": 5.68, "asymmetry": 0.0, "isotope": "69Ga", "quadrupole_coupling_size_MHz": 23.5, "highest_NQR_line_MHz": 11.7}, "Ga2": {"Vzz_1e21_V_per_m2": 9.59, "asymmetry": 0.02, "isotope": "69Ga", "quadrupole_coupling_size_MHz": 39.7, "highest_NQR_line_MHz": 19.8}}}, "structure": {"cell": {"a": 4.221, "c": 6.566}, "sites": [["Zr", "1a", 0, 0, 0], ["Cu", "1b", 0, 0, 0.5], ["Ga", "1c", 0.5, 0.5, 0], ["Ga", "4i", 0, 0.5, 0.2986]], "relaxed_in": "r²SCAN", "starting_structure": "a calculated one from the Alexandria database"}, "ground_state": {"method": "r²SCAN", "program": "dft", "energy_above_hull_meV_per_atom": 81, "magnetic_order": "none"}, "notes_on_the_results": {"notes": ["By Löwdin's projections, Cu's d orbitals hold 9.67 electrons, and dxy + dx²−y² − (dxz + dyz)/2 − dz² is 0.00, with z along the axis of Vzz. These counts move charge from anions to cations, so they compare only between sites with like neighbours, and to about 0.03 electron. A positive imbalance makes Vzz more positive, but uneven p orbitals, which aren't counted, often outweigh it.", "At Zr, Ga1 and Ga2, a coarser mesh of k-points may change the gradient by up to a quarter, or by 0.04 × 10²¹ V/m² where it is small."]}, "run_times": {"this_property": ["r²SCAN single point with electric field gradients (7 atoms, 3,388 k-points): 12 s on 16 vCPUs (AMD EPYC).", "r²SCAN single point with electric field gradients (7 atoms, 1,620 k-points): 23 s on 4 vCPUs (AMD EPYC).", "r²SCAN single point (7 atoms, 720 k-points): 16 s on 4 vCPUs (AMD EPYC).", "Together these used 5.8 vCPU-minutes."]}}